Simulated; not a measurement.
{"formula": "ZrTiZnAl", "space_group": "P4mm", "property": "electric field gradients and quadrupole couplings", "method": {"name": "r²SCAN", "program": "dft", "known_error": "In our tests on 74 crystals, none a known magnet or with a U, 83 quadrupole couplings lay typically 10% from the measured ones, but small ones can be far off, and in four salts with nearly degenerate d orbitals Fe's Mössbauer splittings were mostly 1.6 to 3 times too large."}, "notes": ["The gradients are for atoms at rest. Vzz is the tensor's principal value of largest size. A coupling is the size of eQVzz/h, for the isotope's tabulated quadrupole moment Q (Stone, IAEA, INDC(NDS)-0833, 2021).", "The gradients are those of the magnetic state, whose order, uneven filling of the orbitals or slight distortion can give a site a gradient or an asymmetry that the structure's symmetry forbids. Where it makes a site's atoms differ, the largest is given. An NQR line leaves out the hyperfine field of that order, which would split it.", "The remaining notes are on the crystal's structure and ground state.", "r²SCAN can give a metal moments that are too large, or that the real one lacks, and can choose the wrong order."], "caution": "Some of these results are doubtful; see the notes after them.", "values": {"sites": {"Zr": {"Vzz_1e21_V_per_m2": 2.5, "asymmetry": 0.0, "isotope": "91Zr", "quadrupole_coupling_size_MHz": 10.7, "highest_NQR_line_MHz": 3.2}, "Ti": {"Vzz_1e21_V_per_m2": 1.38, "asymmetry": 0.0, "isotope": "49Ti", "quadrupole_coupling_size_MHz": 8.27, "highest_NQR_line_MHz": 1.77}, "Zn": {"Vzz_1e21_V_per_m2": -4.5, "asymmetry": 0.0, "isotope": "67Zn", "quadrupole_coupling_size_MHz": 13.3, "highest_NQR_line_MHz": 3.98}, "Al": {"Vzz_1e21_V_per_m2": -2.32, "asymmetry": 0.0, "Vzz_axis": "along c", "isotope": "27Al", "quadrupole_coupling_size_MHz": 8.24, "highest_NQR_line_MHz": 2.47}}}, "structure": {"cell": {"a": 2.947, "c": 7.969}, "sites": [["Zr", "1a", 0, 0, 0], ["Ti", "1a", 0, 0, 0.4916], ["Zn", "1b", 0.5, 0.5, 0.2584], ["Al", "1b", 0.5, 0.5, 0.7344]], "relaxed_in": "r²SCAN", "starting_structure": "a calculated one from the Alexandria database"}, "ground_state": {"method": "r²SCAN", "program": "dft", "energy_above_hull_meV_per_atom": 70, "magnetic_order": "ferromagnetic", "kind_of_order_is_decided_in_this_method": false}, "notes_on_the_results": {"notes": ["By Löwdin's projections, Al's p orbital along the axis of Vzz holds 0.99 electrons, and the two across it 0.77 each on average. These counts move charge from anions to cations, so they compare only between sites with like neighbours, and to about 0.03 electron. In our tests such counts followed large changes of a gradient, but not always those of about 10%.", "At Zr, Ti and Zn, a coarser mesh of k-points may change the gradient by up to a quarter, or by 0.04 × 10²¹ V/m² where it is small.", "The remaining notes are on the crystal's structure and ground state.", "The magnetic order is undecided, since the lowest states are too close to rank with confidence."]}, "run_times": {"this_property": ["r²SCAN single point with electric field gradients, 2 runs (4 atoms, spin-polarised): 25 s (5,488 k-points) and 2.3 min (14,580 k-points) on 16 vCPUs (AMD EPYC).", "r²SCAN single point (4 atoms, 3,072 k-points, spin-polarised): 2.0 min on 4 vCPUs (AMD EPYC).", "Together these used 51 vCPU-minutes."]}}